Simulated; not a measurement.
{"formula": "Bi2MnTe4", "space_group": "R-3m", "property": "one free layer's structure and bands, and the energy to peel it off the crystal", "method": {"name": "r²SCAN+rVV10, with HSE06 for the gap that is marked so", "program": "dft", "known_error": "Layers with moments or a Hubbard U are all but untested against measurement, and in our tests of r²SCAN+rVV10 on others its exfoliation energies lay within the wide scatter of measurements for three crystals and 35% under the one measurement for a fourth, the gaps of 11 monolayers were on average a fifth narrower than tunnelling spectra give on a substrate (which itself narrows them), and the ionisation energies of three dichalcogenides were within 0.15 eV of the usual values on a substrate, so that with the narrow gaps their affinities came out 0.4 to 0.6 eV too large, while wide-gap BN's ionisation energy was 1.5 eV too small. Those tests were all without HSE06."}, "notes": ["The layer's other figures leave out spin–orbit coupling.", "The free layer keeps the order of spins that it has within the crystal, though the crystal as a whole is antiferromagnetic, and no other was tried.", "The shortest contact between the crystal's layers is Te–Te.", "The layer was relaxed with about 14 Å of vacuum between its images, keeping its symmetry, and wasn't tested for distortions or unstable vibrations. Its cell is converged to about 0.3% by its stress, with any steps made between relaxations in fixed cells.", "The space group and the ground state are the bulk crystal's, as are the sizes of the errors in the later notes, though their warnings about the method hold for the layer too.", "The remaining notes are on the crystal's structure and ground state.", "Without spin–orbit coupling, the gap in r²SCAN+rVV10 of a compound of Pb, Bi or Po can be far wider than the real one, as it is in PbTe and Bi₂Te₃.", "With spin–orbit coupling a gap in r²SCAN+rVV10 is usually too narrow, so it needn't be nearer the real one than the gap without.", "r²SCAN+rVV10 can choose the wrong magnetic order, or give one to a crystal that really has none."], "caution": "Some of these results are doubtful; see the notes after them.", "structure": {"free_layer": {"layer_group_in_its_standard_setting": "p-3m1", "cell": {"a": 4.3, "b": 4.3, "gamma": 120.0}, "columns": ["element", "x", "y", "height_Å", "moment_within_its_sphere_μB"], "atoms": [["Bi", 0.6667, 0.3333, -3.696, -0.03], ["Bi", 0.3333, 0.6667, 3.696, -0.03], ["Mn", 0.0, 0.0, 0.0, -4.47], ["Te", 0.0, 0.0, -5.43, -0.05], ["Te", 0.3333, 0.6667, -1.551, -0.02], ["Te", 0.6667, 0.3333, 1.551, -0.02], ["Te", 0.0, 0.0, 5.43, -0.05]], "relaxed_in": "r²SCAN+rVV10"}, "bulk_crystal": {"cell": {"a": 4.311, "c": 41.716}, "sites": [["Bi", "6c", 0, 0, 0.4217], ["Mn", "3a", 0, 0, 0], ["Te", "6c", 0, 0, 0.1299], ["Te", "6c", 0, 0, 0.2963]], "relaxed_in": "r²SCAN+rVV10", "starting_structure": "a measured one from the Crystallography Open Database"}}, "values": {"exfoliation_energy_meV_per_Å2": 18.6, "exfoliation_energy_meV_per_atom": 43, "layer_band_gap_eV": 1.07, "layer_gap_is_direct": false, "layer_least_direct_gap_within_one_spin_eV": 1.33, "layer_valence_top_at": "a point 0.4 of the way from Γ to K", "layer_conduction_bottom_at": "M", "layer_band_gap_hse06_eV": 1.4, "layer_band_gap_with_spin_orbit_eV": 0.18, "layer_ionisation_energy_eV": 5.06, "layer_electron_affinity_eV": 3.99, "layer_magnetic_order": "ferromagnetic", "layer_net_moment_μB_per_formula_unit": 5.0, "layer_thickness_between_outermost_nuclei_Å": 10.86, "layer_strain_when_freed_percent": -0.3, "layer_spacing_in_the_crystal_Å": 13.91, "shortest_contact_between_layers_Å": 3.95}, "ground_state": {"method": "r²SCAN+rVV10", "program": "dft", "energy_above_hull_meV_per_atom": 14, "magnetic_order": "antiferromagnetic"}, "notes_on_the_results": {"notes": ["Where the edges lie is less sure than the gap, since other valleys may come close.", "In HSE06, by the DFT code, at the same positions and without spin–orbit coupling, the layer's gap is 1.40 eV. The crystal's gap in HSE06 is 1.14 eV.", "In the DFT code's r²SCAN+rVV10, the layer's gap is 0.18 eV with spin–orbit coupling and 1.07 eV without. The gaps alone don't show whether it has inverted the bands. The run with it was started with the spins along the layer's normal."]}, "run_times": {"this_property": ["r²SCAN+rVV10 single point, 5 runs (14 atoms, 98 k-points, spin-polarised): 27 s to 4.8 min each on 16 vCPUs, summing to 8.0 min.", "r²SCAN+rVV10 single point, 3 runs (7 atoms, spin-polarised, cell with vacuum): from 33 s (25 k-points) to 49 s (49 k-points) on 4 vCPUs (Intel Xeon), summing to 2.1 min.", "r²SCAN+rVV10 relaxation in a fixed cell, 3 runs (7 atoms, 49 k-points, spin-polarised, cell with vacuum): from 17 s (3 steps) to 40 s (5 steps) on 16 vCPUs (AMD EPYC), summing to 83 s.", "r²SCAN+rVV10 single point with band energies, 6 runs (7 atoms, 36 k-points, spin-polarised, cell with vacuum): from 14 s (bands at 33 k-points) to 33 s (bands at 51 k-points) on 16 vCPUs, summing to 2.1 min.", "HSE06 single point with band energies, 2 runs (25 k-points, spin-polarised): 84 s (7 atoms, bands at 4 k-points, cell with vacuum) and 8.5 min (14 atoms, bands at 6 k-points) on 16 vCPUs.", "PBEsol+U single point, 2 runs (16 k-points, spin-polarised): 4 s (7 atoms, cell with vacuum) and 15 s (14 atoms) on 4 vCPUs.", "HSE06 single point, 2 runs (25 k-points, spin-polarised): 43 s (7 atoms, cell with vacuum) and 89 s (14 atoms) on 16 vCPUs (AMD EPYC).", "r²SCAN+rVV10+SOC single point with band energies, 2 runs (7 atoms, 25 k-points, cell with vacuum): 54 s (with a search for the band edges) and 58 s (bands at 13 k-points) on 16 vCPUs.", "Together these used 7.0 vCPU-hours."]}}